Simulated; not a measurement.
{"formula": "Rb2MnS3", "space_group": "Cmce", "property": "magnetic ground state among collinear orders", "method": {"name": "r²SCAN+rVV10", "program": "dft", "known_error": "On insulators without a U in our tests, it told rightly whether a magnet has a net moment or is an antiferromagnet in 124 of 135, missed measured ordered moments by 0.4 μB on average, and gave an order to 9 of 22 that really have none. Its competing phases and elements may have used any of our builds. Put on one zero, their energies agreed within 0.13 meV per atom in nine of ten, but about one magnetic run in fifty ended in another state."}, "notes": ["The moments are spins alone, and a site's is that within a sphere whose radius is about 0.4 of its atom's shortest bond.", "A label such as S1 counts that element's sites, in the structure's order."], "caution": "Some of these results are doubtful; see the notes after them.", "values": {"magnetic_order": "ferromagnetic", "kind_of_order_is_decided_in_this_method": true, "net_moment_μB_per_formula_unit": 3.0, "magnetisation_T": 0.2, "site_moments_μB": {"Mn": 2.74, "S1": -0.04, "S3": -0.04}, "list_of_orders": [{"order": "parallel spins", "energy_meV_per_magnetic_atom": 0}, {"order": "spins opposed in none of the Mn–Mn pairs at 4.33 Å, all at 6.24 Å and none at 7.04 Å", "energy_meV_per_magnetic_atom": 1.6}, {"order": "spins opposed in none of the Mn–Mn pairs at 4.33 Å, all at 6.24 Å and all at 7.04 Å", "energy_meV_per_magnetic_atom": 3.4}, {"order": "spins opposed in none of the Mn–Mn pairs at 4.33 Å, none at 6.24 Å and all at 7.04 Å", "energy_meV_per_magnetic_atom": 3.5}, {"order": "spins opposed in all of the Mn–Mn pairs at 4.33 Å, none at 6.24 Å and all at 7.04 Å", "energy_meV_per_magnetic_atom": 331}]}, "structure": {"cell": {"a": 6.869, "b": 13.058, "c": 15.683}, "sites": [["Rb", "8f", 0, 0.0695, 0.1531], ["Rb", "8f", 0, 0.1401, 0.5718], ["Mn", "8f", 0, 0.2571, 0.3341], ["S", "8e", 0.25, 0.2966, 0.25], ["S", "8f", 0, 0.0981, 0.3625], ["S", "8f", 0, 0.1535, 0.9473]], "relaxed_in": "r²SCAN+rVV10", "starting_structure": "a calculated one from the Alexandria database"}, "ground_state": {"method": "r²SCAN+rVV10", "program": "dft", "energy_above_hull_meV_per_atom": 78}, "notes_on_the_results": {"notes": ["By their coarse meshes of k-points, the list's energies can be several meV off.", "The pairs that S bridges at over 140° are Mn–S–Mn at 4.33 Å (153°).", "This is the lowest state found from 13 collinear starts. The list's distances and energies, per Mn, are from rougher runs with fewer k-points, on the structure relaxed from parallel spins. With the full k-points, and relaxed only where that promised a gain, the best other state lies 1.6 meV per Mn higher. The list leaves out further states, from +169 up.", "Calculated moments can open a gap as narrow as this crystal's in one that is really a metal, as r²SCAN's do in TaSe₂, though a real gap may also be wider."]}}